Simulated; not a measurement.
{"formula": "CrPd14Bi", "space_group": "P4/mmm", "property": "plasma frequency and Fermi velocity", "method": {"name": "r²SCAN", "program": "The DFT code and BoltzTraP2 26.3.1", "known_error": "In our tests on 28 metals, its plasma frequencies missed the measured ones by 13% in the median and were mostly too high, most of all in the magnets Fe and FeSn, at 1.7 and 2.6 times the measured."}, "notes": ["BoltzTraP2 interpolated the bands from 3672 irreducible k-points. The sums over the Fermi surface are at 300 K, without spin–orbit coupling. The plasma frequency is Drude's, unscreened. All electrons are taken to have one mean free path λ, which isn't calculated. Correlations that make electrons heavier are left out.", "These are the figures of the magnetic order that is given, and can change much with that order.", "The remaining notes are on the crystal's structure and ground state.", "r²SCAN puts the magnetic metals Cr, Fe and Co too low in energy beside many of their compounds, so one that has been made can seem unstable, most of all where that element is among its competing phases.", "r²SCAN can give a metal moments that are too large, or that the real one lacks, and can choose the wrong order."], "caution": "The crystal's structure or ground state is in some doubt; see the notes after the results.", "values": {"plasma_frequency_eV": 3.44, "rms_fermi_velocity_1e5_m_per_s": 2.34, "resistivity_times_mean_free_path_1e-16_ohm_m2": 11.1, "lowest_plasma_frequency_eV": 3.21, "highest_plasma_frequency_eV": 3.55, "resistivity_times_mean_free_path_along_best_axis_1e-16_ohm_m2": 10.6, "resistivity_times_mean_free_path_along_worst_axis_1e-16_ohm_m2": 12.1, "spin_polarisation_of_current_percent": -2}, "structure": {"cell": {"a": 5.61, "c": 7.838}, "sites": [["Cr", "1a", 0, 0, 0], ["Pd", "1b", 0, 0, 0.5], ["Pd", "1d", 0.5, 0.5, 0.5], ["Pd", "2e", 0, 0.5, 0.5], ["Pd", "2f", 0, 0.5, 0], ["Pd", "8r", 0.2458, 0.2458, 0.2516], ["Bi", "1c", 0.5, 0.5, 0]], "relaxed_in": "r²SCAN", "starting_structure": "a calculated one from the Alexandria database"}, "ground_state": {"method": "r²SCAN", "program": "dft", "energy_above_hull_meV_per_atom": 25, "magnetic_order": "ferromagnetic", "kind_of_order_is_decided_in_this_method": false}, "notes_on_the_results": {"notes": ["The plasma frequency is 3.55 eV in the ab plane and 3.21 along c, with a root mean square of 3.44.", "The resistivity times λ is 10.6 × 10⁻¹⁶ Ω m² in the ab plane and 12.1 along c, with a harmonic mean of 11.1.", "The mean plasma frequency is 2.40 eV for the majority spin and 2.46 eV for the minority spin, which add in squares. In these sums the two spins have 0.80 and 0.47 states per eV and atom, with root-mean-square velocities of 2.06 and 2.76 × 10⁵ m/s. With one relaxation time, the current's spin polarisation is 2%, in favour of the minority spin.", "The remaining notes are on the crystal's structure and ground state.", "The magnetic order is undecided, since the lowest states are too close to rank with confidence."]}, "run_times": {"this_property": ["r²SCAN single point with band energies, 36 runs (16 atoms, 864 k-points, spin-polarised): from 55 s (bands at 40 k-points) to 4.7 min (bands at 160 k-points) on 16 vCPUs, summing to 73 min.", "BoltzTraP2, band interpolation and Boltzmann transport, 5 runs (16 atoms, 33 bands): from 6 s (40 irreducible k-points) to 36 s (1,404 irreducible k-points) on 4 vCPUs (AMD EPYC), summing to 80 s.", "BoltzTraP2, band interpolation and Boltzmann transport (16 atoms, 33 bands, 3,672 irreducible k-points): 92 s on 32 vCPUs (AMD EPYC).", "Together these used 20 vCPU-hours."]}}